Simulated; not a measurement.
{"material": "amorphous SiO₂/largely crystalline HfO₂ with an oxide layer of 50% Ga and 50% Gd", "family": "dipole layers between amorphous silica and largely crystalline hafnia", "design": {"dopant": "Ga", "codopant": "Gd", "share": 50}, "added_cations_1e14_per_cm2": {"Ga": 3.63, "Gd": 3.63}, "method": "Learned potentials made this structure. NEP89 quenched the two films, and PET-MAD relaxed them, and then, with every mass set to 25 u, melted the middle of the stack at 5000 K, held it at 3200 K for 4.5 ps, cooled it to 1400 K in 9 ps and then to 100 K, and relaxed it. r²SCAN in VASP at 420 eV (PAW, Γ point, dipole correction) then relaxed it for up to 12 steps, towards 0.12 eV/Å. Atoms tagged 0 stayed where the potentials put them, and those tagged 2 moved as one body. A threshold shift is the vacuum step of a blank, which is the same stack with a layer of HfO₂, less this stack's. The learned potential is poor for open 4f shells, so it melted Y in place of Gd, and only the DFT relaxation tells the two apart. There Gd is trivalent, with its 4f electrons held in the core, so their levels are left out of the gap. Our DFT code has no PAW file of Eu, Gd or Yb with 4f in the core, so VASP calculated these cells. The undoped ones are our DFT code's.", "check_against_measurements": "This method missed its check: for six elements, differences between mean shifts were 0.32 V off, where 0.25 was allowed and predicting no change gives 0.44. That supports a large change's direction, and not its size. The other quantities are unchecked. No measured shift was compared for Ga. Measured with Gd alone, in other stacks: about −0.35 V from a cap of unknown dose, though +0.11 V without the gate's silicon overlayer (Caraveo-Frescas et al., Applied Physics Letters, 2012).", "limits": "There is no silicon channel, gate metal or fixed charge, and the layer was put at the interface by hand. The potentials have no explicit long-range electrostatics. PET-MAD's energies favour large dipoles more than r²SCAN's do, so it probably exaggerates differences between layers. The slab's free faces can set its gap. The melt's height is fixed by an assumed volume for each oxide, which the added thickness mostly repeats.", "note": "This is one small glass. Its step scatters from glass to glass by 0.6 to 1.2 V, depending on the layer, so only the mean of many is a prediction. A state's shares are of its weight inside VASP's PAW spheres, and another division would give other shares.", "zero_of_the_shifts": "The blank only adds HfO₂ to HfO₂, which should shift nothing, yet its vacuum step lies 0.26 ± 0.05 V from that of the stack with no layer, for an unknown cause. So the zero of these shifts is unsure by about that much, and those from the blank were mostly more negative than the measured ones. This layer's mean shift is negative from the blank and positive from the stack with no layer, so the calculation doesn't show which way it moves a threshold.", "threshold_shift_of_all_cells_V": {"mean": -0.247, "standard_error": 0.072, "cells": 127, "mean_from_the_stack_with_no_layer": 0.017}, "r2SCAN": {"vacuum_step_hafnia_less_silica_eV": -1.189, "slab_gap_eV": 4.189, "highest_filled_state_shares": {"O": 0.94, "Si": 0.0, "Hf": 0.0, "Gd": 0.04, "Ga": 0.02}, "lowest_empty_state_shares": {"O": 0.39, "Si": 0.03, "Hf": 0.13, "Gd": 0.14, "Ga": 0.32}, "threshold_shift_V": 0.162, "largest_force_left_eV_per_angstrom": 0.108, "dopants": {"Ga": {"effective_coordination_number": 3.91, "oxygen_bond_angstrom": 1.861, "share_of_its_oxygens_on_Si": 0.4, "share_of_its_oxygens_on_Hf": 0.6}, "Gd": {"effective_coordination_number": 4.13, "oxygen_bond_angstrom": 2.217, "share_of_its_oxygens_on_Si": 0.61, "share_of_its_oxygens_on_Hf": 0.39}}, "Si_O_Si_bridges": 42, "oxygens_on_one_Si": 12, "O_O_bonds": 0}, "structure_from_the_learned_potentials": {"cell_angstrom": [10.5, 10.5, 29.0], "elements": "O Si O Si O O O O O O Si O Si O O O O Si O Si O O O Si O O Si O O O O Si Si Si O O Si O Si O O O O O O O Si Si Si O Si O Si Si O Si O O O O Si O Si Si O O O O O O Si O O Hf O O O O O O O Hf O O Hf O O Hf Hf Hf Hf O O O O O Hf O O O O O Hf O Hf Hf Hf O Hf O Hf Hf O O O Hf O Hf Hf O O O O Hf O O O O O O Hf O O Hf O O Hf O O Hf Hf O O O O O O Gd O Ga Ga Ga O O Gd Gd O Gd Ga O O O O O", "tags": "10001100010110110101101110011001111100011100111000100111100001000000010011211212221112221112221121211221212112211211211221221222211222112112221111111111111111111111", "positions_angstrom": [[0.951, 2.795, 10.67], [8.499, 0.38, 6.468], [6.005, 5.307, 8.061], [9.253, 5.872, 7.003], [6.34, 5.446, 18.04], [7.15, 3.847, 9.746], [2.183, 1.842, 8.249], [8.112, 10.235, 7.912], [0.698, 2.908, 6.329], [6.08, 9.156, 9.56], [9.8, 2.844, 7.176], [10.22, 6.676, 10.848], [0.986, 1.73, 9.365], [5.594, 0.103, 7.442], [7.018, 5.172, 12.081], [7.209, 10.04, 11.806], [1.512, 9.627, 7.918], [6.771, 8.68, 10.95], [10.091, 1.973, 8.512], [9.399, 7.518, 9.721], [4.527, 3.965, 10.011], [7.318, 10.379, 5.456], [6.923, 1.05, 9.724], [7.544, 3.853, 11.296], [5.936, 7.657, 11.92], [7.854, 5.862, 6.171], [1.434, 7.113, 6.154], [3.885, 1.925, 12.7], [2.426, 8.516, 9.915], [1.994, 0.681, 5.889], [9.397, 4.352, 7.542], [5.919, 6.193, 12.659], [1.048, 9.318, 10.409], [1.804, 5.867, 14.196], [1.356, 6.542, 12.803], [2.976, 1.376, 15.18], [5.011, 2.874, 6.254], [5.503, 6.865, 5.953], [4.252, 7.87, 5.961], [8.02, 7.819, 10.48], [5.535, 1.154, 14.639], [1.232, 0.397, 10.229], [9.069, 6.907, 8.267], [4.816, 9.271, 5.245], [10.235, 8.884, 9.544], [8.697, 7.656, 16.465], [10.096, 2.606, 11.7], [2.5, 8.381, 8.31], [2.096, 2.129, 6.645], [8.59, 2.023, 6.446], [4.031, 0.94, 13.979], [5.71, 4.23, 5.672], [5.738, 3.947, 8.937], [0.082, 7.418, 12.28], [9.219, 1.273, 11.233], [7.591, 1.051, 11.208], [2.346, 4.37, 13.929], [1.685, 7.072, 7.774], [0.053, 6.23, 6.036], [9.991, 10.393, 6.162], [1.025, 9.971, 6.388], [7.042, 2.413, 11.946], [6.66, 10.376, 8.624], [6.28, 5.552, 6.46], [3.852, 8.416, 7.428], [5.303, 1.534, 5.372], [3.381, 3.003, 6.219], [5.571, 2.79, 7.798], [1.128, 8.597, 5.559], [0.445, 5.881, 15.111], [5.718, 0.02, 5.819], [2.946, 6.941, 5.468], [9.909, 3.213, 18.287], [8.288, 9.51, 17.888], [6.476, 9.214, 21.935], [4.699, 7.812, 19.918], [1.307, 2.572, 19.751], [6.474, 3.967, 21.936], [2.917, 0.022, 18.129], [8.226, 3.641, 23.747], [8.226, 8.892, 23.748], [4.724, 5.081, 22.23], [2.996, 5.299, 18.159], [1.188, 0.104, 20.106], [9.903, 1.566, 19.581], [9.975, 9.215, 21.932], [1.232, 1.199, 23.695], [8.224, 10.33, 22.222], [1.301, 4.032, 18.328], [2.998, 1.442, 19.578], [8.024, 4.079, 18.077], [9.978, 1.24, 21.74], [4.726, 1.199, 23.694], [2.972, 3.968, 21.937], [8.411, 4.109, 16.18], [0.943, 8.578, 16.509], [4.726, 10.329, 22.222], [6.403, 2.895, 17.956], [1.223, 3.639, 23.755], [7.742, 9.953, 15.888], [3.063, 8.086, 18.026], [6.475, 6.491, 21.745], [2.974, 7.745, 23.326], [8.283, 5.649, 19.875], [2.974, 2.492, 23.322], [4.726, 4.083, 18.319], [9.975, 2.494, 23.323], [1.226, 5.297, 20.109], [1.18, 9.326, 18.478], [1.22, 8.892, 23.749], [1.225, 5.079, 22.229], [10.154, 6.637, 19.681], [9.681, 8.341, 18.802], [2.977, 1.245, 21.734], [8.171, 0.104, 19.912], [3.004, 6.702, 19.591], [4.721, 3.639, 23.75], [6.387, 6.645, 19.628], [4.737, 9.264, 18.476], [9.978, 3.964, 21.936], [8.218, 1.202, 23.692], [1.338, 7.851, 19.885], [1.231, 6.451, 23.698], [1.224, 10.331, 22.221], [6.103, 6.524, 14.281], [2.98, 6.495, 21.742], [2.973, 9.219, 21.94], [9.974, 6.491, 21.745], [8.227, 6.451, 23.7], [0.043, 5.803, 17.868], [6.476, 1.528, 19.591], [6.473, 1.241, 21.736], [4.726, 8.888, 23.748], [6.476, 7.743, 23.327], [3.118, 2.768, 17.886], [4.703, 2.634, 19.822], [9.975, 7.747, 23.324], [4.753, 5.302, 20.068], [6.753, 8.315, 18.578], [6.473, 2.494, 23.32], [8.227, 5.081, 22.227], [4.725, 6.448, 23.704], [4.742, 0.087, 20.067], [6.342, 0.292, 17.929], [8.118, 2.682, 19.813], [9.36, 7.59, 13.306], [4.944, 9.232, 16.393], [2.981, 8.929, 15.565], [4.419, 4.196, 15.997], [4.493, 5.506, 14.754], [2.959, 3.002, 15.915], [6.067, 0.203, 16.042], [4.523, 5.356, 12.799], [0.737, 8.888, 11.934], [3.298, 3.668, 11.811], [10.131, 3.741, 15.041], [10.026, 0.26, 18.01], [7.79, 8.118, 14.657], [10.408, 7.049, 16.482], [10.485, 2.611, 13.228], [1.258, 3.513, 16.347], [3.669, 9.88, 13.79], [3.038, 6.721, 14.905], [9.155, 3.904, 11.401]]}, "structure_after_r2SCAN": {"cell_angstrom": [10.5, 10.5, 29.0], "elements": "O Si O Si O O O O O O Si O Si O O O O Si O Si O O O Si O O Si O O O O Si Si Si O O Si O Si O O O O O O O Si Si Si O Si O Si Si O Si O O O O Si O Si Si O O O O O O Si O O Hf O O O O O O O Hf O O Hf O O Hf Hf Hf Hf O O O O O Hf O O O O O Hf O Hf Hf Hf O Hf O Hf Hf O O O Hf O Hf Hf O O O O Hf O O O O O O Hf O O Hf O O Hf O O Hf Hf O O O O O O Gd O Ga Ga Ga O O Gd Gd O Gd Ga O O O O O", "tags": "10001100010110110101101110011001111100011100111000100111100001000000010011211212221112221112221121211221212112211211211221221222211222112112221111111111111111111111", "positions_angstrom": [[0.96, 2.765, 10.632], [8.499, 0.38, 6.468], [6.005, 5.307, 8.061], [9.253, 5.872, 7.003], [6.602, 5.277, 17.864], [7.162, 3.817, 9.728], [2.183, 1.842, 8.249], [8.112, 10.235, 7.912], [0.698, 2.908, 6.329], [6.112, 9.119, 9.522], [9.8, 2.844, 7.176], [10.289, 6.646, 10.8], [0.987, 1.705, 9.348], [5.594, 0.103, 7.442], [7.114, 5.172, 12.007], [7.193, 10.009, 11.786], [1.512, 9.627, 7.918], [6.775, 8.648, 10.927], [10.091, 1.973, 8.512], [9.424, 7.506, 9.72], [4.521, 3.983, 9.972], [7.318, 10.379, 5.456], [6.879, 1.045, 9.725], [7.593, 3.818, 11.272], [5.925, 7.588, 11.832], [7.854, 5.862, 6.171], [1.434, 7.113, 6.154], [4.074, 1.801, 12.599], [2.446, 8.518, 9.912], [1.994, 0.681, 5.889], [9.397, 4.352, 7.542], [5.955, 6.13, 12.567], [1.065, 9.307, 10.407], [1.952, 5.783, 14.062], [1.494, 6.545, 12.719], [3.272, 1.071, 15.064], [5.011, 2.874, 6.254], [5.503, 6.865, 5.953], [4.252, 7.87, 5.961], [8.065, 7.816, 10.504], [5.82, 1.064, 14.489], [1.246, 0.384, 10.222], [9.069, 6.907, 8.267], [4.816, 9.271, 5.245], [10.256, 8.874, 9.536], [8.919, 7.552, 16.389], [10.124, 2.505, 11.661], [2.5, 8.381, 8.31], [2.096, 2.129, 6.645], [8.59, 2.023, 6.446], [4.34, 0.768, 13.808], [5.71, 4.23, 5.672], [5.738, 3.947, 8.937], [0.174, 7.362, 12.241], [9.21, 1.209, 11.17], [7.577, 1.016, 11.194], [2.393, 4.271, 13.737], [1.685, 7.072, 7.774], [0.053, 6.23, 6.036], [9.991, 10.393, 6.162], [1.025, 9.971, 6.388], [7.068, 2.393, 11.931], [6.66, 10.376, 8.624], [6.28, 5.552, 6.46], [3.852, 8.416, 7.428], [5.303, 1.534, 5.372], [3.381, 3.003, 6.219], [5.571, 2.79, 7.798], [1.128, 8.597, 5.559], [0.609, 5.748, 14.989], [5.718, 0.02, 5.819], [2.946, 6.941, 5.468], [10.195, 3.033, 18.073], [8.595, 9.362, 17.742], [6.777, 9.041, 21.72], [5.002, 7.628, 19.72], [1.602, 2.385, 19.543], [6.775, 3.794, 21.722], [3.214, -0.173, 17.91], [8.528, 3.468, 23.533], [8.527, 8.719, 23.534], [5.025, 4.908, 22.015], [3.284, 5.092, 17.993], [1.51, -0.072, 19.908], [10.204, 1.406, 19.387], [10.276, 9.042, 21.717], [1.534, 1.026, 23.48], [8.526, 10.157, 22.007], [1.578, 3.862, 18.16], [3.296, 1.236, 19.382], [8.303, 3.934, 17.946], [10.279, 1.068, 21.526], [5.028, 1.026, 23.48], [3.273, 3.795, 21.722], [8.62, 4.036, 16.067], [1.203, 8.43, 16.365], [5.028, 10.156, 22.008], [6.698, 2.73, 17.802], [1.524, 3.466, 23.54], [8.078, 9.893, 15.767], [3.401, 7.898, 17.826], [6.776, 6.318, 21.531], [3.276, 7.572, 23.112], [8.577, 5.475, 19.671], [3.276, 2.319, 23.107], [5.02, 3.894, 18.156], [10.277, 2.322, 23.108], [1.512, 5.126, 19.912], [1.475, 9.15, 18.3], [1.522, 8.719, 23.534], [1.526, 4.906, 22.015], [10.456, 6.478, 19.494], [9.984, 8.19, 18.654], [3.279, 1.072, 21.52], [8.474, -0.062, 19.727], [3.313, 6.525, 19.384], [5.022, 3.466, 23.536], [6.679, 6.475, 19.436], [5.066, 9.073, 18.289], [10.279, 3.791, 21.721], [8.519, 1.029, 23.478], [1.649, 7.662, 19.664], [1.532, 6.278, 23.484], [1.525, 10.158, 22.007], [6.173, 6.43, 14.192], [3.281, 6.322, 21.528], [3.275, 9.046, 21.725], [10.276, 6.318, 21.53], [8.528, 6.278, 23.486], [0.313, 5.628, 17.699], [6.767, 1.372, 19.417], [6.774, 1.068, 21.522], [5.028, 8.716, 23.534], [6.777, 7.57, 23.112], [3.435, 2.548, 17.735], [4.994, 2.451, 19.652], [10.277, 7.574, 23.11], [5.05, 5.131, 19.875], [7.063, 8.163, 18.439], [6.774, 2.321, 23.105], [8.528, 4.908, 22.013], [5.026, 6.275, 23.49], [5.028, -0.098, 19.864], [6.626, 0.132, 17.785], [8.425, 2.505, 19.634], [9.468, 7.462, 13.285], [5.326, 9.062, 16.205], [3.273, 8.884, 15.425], [4.653, 3.975, 15.839], [4.629, 5.344, 14.662], [3.259, 2.703, 15.824], [6.387, 0.122, 15.896], [4.602, 5.232, 12.706], [0.756, 8.87, 11.926], [3.3, 3.528, 11.728], [10.366, 3.574, 14.963], [10.335, 0.095, 17.847], [7.875, 7.992, 14.616], [10.628, 6.924, 16.343], [10.579, 2.388, 13.159], [1.584, 3.32, 16.194], [4.069, 9.698, 13.576], [3.199, 6.579, 14.805], [9.205, 3.827, 11.414]]}, "run_times": ["melt and quench of 2 cells with the learned potential PET-MAD, 64 runs (164 atoms): 2,057 to 6,006 s each on 4 vCPUs (AMD EPYC, Intel Xeon).", "r²SCAN relaxation in VASP, 128 runs (164 atoms): 803 to 10,857 s each on 16 vCPUs (AMD EPYC, Intel Xeon).", "HSE06 single point in VASP, 4 runs (164 atoms): 1,574 to 2,315 s each on 16 vCPUs (AMD EPYC, Intel Xeon)."]}